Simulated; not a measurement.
{"formula": "C8H5LiO4", "space_group": "P2_1/c", "property": "band gap under pressure", "method": {"name": "r²SCAN+rVV10, from cells of slightly less and more volume with the shape and atoms relaxed, at 0 K", "program": "dft", "known_error": "In our tests of r²SCAN on nine mostly stiff crystals without moments, the gap's dE/d ln V was on average 1.0 eV from the measured one and its dE/dP 7 meV per GPa, though a soft crystal's error per GPa can be many times that."}, "notes": ["The remaining notes are on the crystal's structure and ground state.", "The gap in r²SCAN+rVV10 is typically 20 to 30% too narrow, by our tests."], "caution": "The crystal's structure or ground state is in some doubt; see the notes after the results.", "structure": {"cell": {"a": 5.036, "b": 15.908, "c": 8.291, "beta": 88.6}, "sites": [["Li", "4e", 0.1996, 0.052, 0.0421], ["H", "4e", 0.0499, 0.1876, 0.1451], ["H", "4e", 0.0837, 0.5521, 0.9477], ["H", "4e", 0.1574, 0.1636, 0.694], ["H", "4e", 0.4213, 0.0397, 0.7504], ["H", "4e", 0.4336, 0.2383, 0.3265], ["C", "4e", -0.0019, 0.68, 0.8885], ["C", "4e", 0.0598, 0.7362, 0.4158], ["C", "4e", 0.1349, 0.6173, 0.9673], ["C", "4e", 0.2664, 0.7146, 0.5172], ["C", "4e", 0.3295, 0.6245, 0.5486], ["C", "4e", 0.3382, 0.6382, 0.0719], ["C", "4e", 0.4084, 0.7221, 0.093], ["C", "4e", 0.4655, 0.5731, 0.1709], ["O", "4e", 0.1631, 0.5692, 0.5113], ["O", "4e", 0.3446, 0.0878, 0.2428], ["O", "4e", 0.351, 0.4989, 0.1643], ["O", "4e", 0.4489, 0.1074, 0.8892]], "relaxed_in": "r²SCAN+rVV10", "starting_structure": "a measured one from the Crystallography Open Database"}, "values": {"gap_slope_with_pressure_meV_per_GPa": -127, "gap_slope_with_log_volume_eV": 2.19, "least_direct_gap_slope_with_log_volume_eV": 3.14, "hydrostatic_bulk_modulus_GPa": 17.3}, "ground_state": {"method": "r²SCAN+rVV10", "program": "dft", "energy_above_hull_meV_per_atom": 156, "band_gap_eV": 3.49, "magnetic_order": "none"}, "notes_on_the_results": {"notes": ["With 2% less and more volume (steps of 0.02 in ln V), and the shape and atoms relaxed, the pressure changes by +0.38 and −0.31 GPa, which is a bulk modulus of 17.3 GPa. Each 1% of volume changes a by 0.32%, b by 0.05% and c by 0.61%, and the angles too.", "The r²SCAN+rVV10 gap changes by −45 meV when squeezed and by +43 meV when stretched, so dE/d ln V is 2.19 eV and dE/dP is −126.5 meV per GPa.", "The least direct gap changes by −64 meV when squeezed and by +61 meV when stretched, so its dE/d ln V is 3.14 eV and its dE/dP is −181.1 meV per GPa.", "The remaining notes are on the crystal's structure and ground state.", "Its volume ends 5% smaller than in the measured structure from which it began."]}, "run_times": {"this_property": ["r²SCAN+rVV10 relaxation in a fixed cell, 9 runs (72 atoms, 64 k-points): from 39 s (4 steps) to 78 s (9 steps) on 16 vCPUs (AMD EPYC), summing to 8.9 min.", "r²SCAN+rVV10 single point with band energies, 3 runs (72 atoms, bands at 35 k-points): from 12 s (12 k-points) to 26 s (16 k-points) on 16 vCPUs, summing to 61 s.", "Together these used 2.6 vCPU-hours."]}}